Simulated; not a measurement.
{"formula": "Zn4In", "space_group": "Cmcm", "property": "optical response and colour of a metal", "method": {"name": "r²SCAN", "program": "dft", "known_error": "In our tests on 21 metals, its reflectance near 633 nm missed the measured one by 4 percentage points in the median, but by 19 to 28 in copper, TiN and AuAl₂, and in an earlier test by 38 in VN."}, "notes": ["The spectrum is that of independent particles, without local fields or spin–orbit coupling. The free electrons' damping isn't calculated, but taken as 0.1 eV. The transitions between bands are smeared by 0.1 eV, and their lifetimes, which would smooth peaks and dips, are left out.", "A reflectance is a flat surface's at normal incidence, and the colour is that of its mirror reflection in daylight. They and ε are means over polarisations. The film is free-standing and has that mean ε, and the sunlight is AM1.5G. The sphere is far smaller than the wavelength, and a value for a range is a mean over photon energy.", "The lowest plasmon is taken as the first energy at which ε₁ rises through zero with an ε₂ under 2, or under 5 if that zero is sharp. The strongest peak of energy loss can lie far higher. Over 8 eV ε₁ often grazes zero, so the plasmon can be many eV wide, and another zero could have counted. Its energy hasn't been tested against measurement."], "values": {"unscreened_plasma_energy_of_free_electrons_eV": 8.85, "least_unscreened_plasma_energy_over_polarisations_eV": 7.84, "polarisation_of_plasmon_and_onset": "along a", "lowest_plasmon_eV": 11.61, "interband_onset_eV": null, "reflectance_percent": {"450 nm": 88, "550 nm": 87, "633 nm": 85, "650 nm": 85}, "permittivity_at_633_nm": {"ε1": -41, "ε2": 27}, "interband_ε2": {"0.5 eV": 164, "0.75 eV": 63, "1 eV": 51, "1.25 eV": 52, "1.5 eV": 38, "2 eV": 25, "3 eV": 6.3, "5 eV": 1.3}, "plasmonic_quality_−ε1/ε2_at_633_nm": 1.5, "colour_CIELAB": {"L*": 95, "a*": 0, "b*": -1, "C*": 1}, "sunlight_absorbed_by_an_opaque_piece_percent": 13, "daylight_through_a_10_nm_film_percent": 11, "width_of_hyperbolic_range_eV": 0.0, "absorption_of_a_small_sphere_in_water_um2_per_um3": {"400 to 700 nm": 4.0, "700 to 1350 nm": 1.3}, "mean_interband_ε2_from_800_to_2500_nm": 63}, "structure": {"cell": {"a": 3.013, "b": 14.196, "c": 7.868}, "sites": [["Zn", "4a", 0, 0, 0], ["Zn", "4c", 0, 0.4282, 0.25], ["Zn", "8f", 0, 0.1866, 0.5716], ["In", "4c", 0, 0.63, 0.25]], "relaxed_in": "r²SCAN", "starting_structure": "a calculated one from the Alexandria database"}, "ground_state": {"method": "r²SCAN", "program": "dft", "energy_above_hull_meV_per_atom": 69, "magnetic_order": "none"}, "notes_on_the_results": {"notes": ["The free electrons' plasma energy is 8.85 eV (9.8 along a, 7.8 along b and 8.8 along c). The plasmon is given for light polarised along a, where the crystal conducts best. With the transitions between bands, the lowest plasmon lies at 11.61 eV, where that polarisation's ε₁ rises through zero and ε₂, with the free electrons' part, is 0.52.", "For light polarised along a, the ε₂ of the transitions between bands is already over 1 at 0.3 eV, the lowest energy that is looked at, so no onset is given. A clear window, in which it stays under 1 just above the plasmon, is looked for only where the plasmon lies under 5 eV.", "At 633 nm, depending on the polarisation, it reflects 87% along a, 81% along b and 89% along c, a contrast of 8 points.", "The absorption of a small sphere of it in water has no strong, clear peak between 0.5 and 5 eV, but rises to 65 μm² per μm³ by 5 eV. The sphere's plasmon needs ε₁ near −3.5 and a small ε₂."]}, "run_times": {"this_property": ["r²SCAN single point with independent-particle optics (10 atoms, 360 k-points, 180-point k-mesh for the optics, 116 bands, k·p interpolation between the k-points): 2.3 min on 4 vCPUs (AMD EPYC)."]}}